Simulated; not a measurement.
{"formula": "Zr2Fe3Si4", "space_group": "Cmce", "property": "magnetic ground state among collinear orders", "method": {"name": "r²SCAN", "program": "dft", "known_error": "On metals of V to Ni other than oxides and halides in our tests, it told rightly whether a magnet has a net moment or is an antiferromagnet in 82 of 96, made strong magnets' net moments 14% too large on average, and gave moments to 13 of 22 that have no magnetic order. Its competing phases and elements may have used any of our builds. Put on one zero, their energies agreed within 0.13 meV per atom in nine of ten, but about one magnetic run in fifty ended in another state."}, "notes": ["The moments are spins alone, and a site's is that within a sphere whose radius is about 0.4 of its atom's shortest bond.", "A label such as Fe1 counts that element's sites, in the structure's order.", "r²SCAN puts the magnetic metals Cr, Fe and Co too low in energy beside many of their compounds, so one that has been made can seem unstable, most of all where that element is among its competing phases.", "Plain r²SCAN's moments in the antiferromagnetic metals that we tested were about right where the measured ones are large, but 1 to 2 μB too high where those are about 2 μB or less. Plain r²SCAN also gives moments, small or large, to many metals that have no magnetic order."], "caution": "Some of these results are doubtful; see the notes after them.", "structure": {"cell": {"a": 5.143, "b": 14.078, "c": 6.877}, "sites": [["Zr", "8f", 0, 0.1043, 0.4017], ["Fe", "4a", 0, 0, 0], ["Fe", "8e", 0.25, 0.2704, 0.25], ["Si", "8e", 0.25, 0.4384, 0.25], ["Si", "8f", 0, 0.1746, 0.0225]], "relaxed_in": "r²SCAN", "starting_structure": "a calculated one from the Alexandria database"}, "values": {"magnetic_order": "antiferromagnetic", "kind_of_order_is_decided_in_this_method": false, "net_moment_μB_per_formula_unit": 0.0, "site_moments_μB": {"Fe1": [1.43, -1.43], "Fe2": [2.05, -2.05]}, "list_of_orders": [{"order": "spins opposed in none of the Fe2–Fe2 pairs at 2.58 Å, none at 3.44 Å and all of the Fe1–Fe2 pairs at 3.90 Å", "energy_meV_per_magnetic_atom": -2.3}, {"order": "parallel spins", "energy_meV_per_magnetic_atom": 0}, {"order": "the ground state's order (spins opposed in none of the Fe2–Fe2 pairs at 2.58 Å, all at 3.44 Å and all of the Fe1–Fe2 pairs at 3.90 Å)", "energy_meV_per_magnetic_atom": 0.3}, {"order": "spins opposed in all of the Fe2–Fe2 pairs at 2.58 Å, none at 3.44 Å and half of the Fe1–Fe2 pairs at 3.90 Å", "energy_meV_per_magnetic_atom": 49}]}, "ground_state": {"method": "r²SCAN", "program": "dft", "energy_above_hull_meV_per_atom": 45}, "notes_on_the_results": {"notes": ["By their coarse meshes of k-points, the list's energies can be several meV off.", "The magnetic order is undecided, since the lowest states are too close to rank with confidence. One of them has a net moment of 2.1 μB per formula unit, and the values are for another. Spins are parallel out to 2.57 Å, and opposed in all of the Fe2–Fe2 pairs at 3.49 Å and in all of the Fe1–Fe2 pairs at 3.88 Å.", "This is the lowest state found from 29 collinear starts. The list's distances and energies, per Fe, are from rougher runs with fewer k-points, on the structure relaxed from parallel spins. With the two compared states relaxed and with the full k-points, this state lies 5.9 meV per Fe below parallel spins. The order that is lowest in the list ends 0.5 meV per Fe above this one. The list leaves out further states, from +3.5 up."]}}